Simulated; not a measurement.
{"molecule": "SiMe3(vinyl)", "what": "How vinyltrimethylsilane ionises, takes up an electron and breaks into ions, in the gas", "formula": "C5H12Si", "ligands": {"Me": "methyl", "vinyl": "vinyl"}, "about": "Each species is calculated as one molecule in vacuum, in its lowest form found. Molecules are chosen to fill series, and some have never been made.", "series": ["The ions of MMe3(vinyl), in the gas", "The ions of Si(vinyl)X3, in the gas", "The ions of SiMe3X, in the gas", "The ions of SiMeₙ(vinyl), in the gas", "The ions of SiMe₄₋ₙ(vinyl)ₙ, in the gas", "Ions by the loss of Me from MMe3(vinyl), in the gas", "Ions by the loss of X from Si(vinyl)X3, in the gas", "Ions by the loss of Me from SiMe3X, in the gas", "Ions by the loss of Me from SiMeₙ(vinyl), in the gas", "Ions by the loss of vinyl from MMe3(vinyl), in the gas", "Ions by the loss of vinyl from Si(vinyl)X3, in the gas", "Ions by the loss of X from SiMe3X, in the gas", "Ions by the loss of vinyl from SiMeₙ(vinyl), in the gas"], "method": {"program": "PySCF 2.15.1, with density fitting. Our own code converges most of its orbitals, by direct minimisation, moves the atoms, and does some of its sums in a faster order.", "structures": "Relaxed in ωB97X-D3(BJ) and def2-TZVP (def2-SVP on C and H past 12 atoms), with core potentials beyond Kr, and with diffuse s and p functions for an anion. Differences of its forces gave the harmonic vibrations. Hirshfeld's charges and spins rest on spherical, spin-restricted Hartree–Fock atoms in their ground configurations, with fractional fillings.", "search": "A neutral's shapes, conformers and spins were searched with the learned potential OrbMol-v2, and then with DFT. Each ion was relaxed in its likely spins, first in def2-SVP, from the neutral's structure, from forms that the potential proposed and, with up to 8 atoms, from stretched and bent ones. It's the lowest form that any start reached, even if its bonds changed. Other isomers weren't searched for, and may lie lower.", "energies": "Differences of single points on those structures, with all electrons and scalar relativity (X2C), in x2c-TZVPPall with diffuse s, p and d functions (on H, x2c-TZVPall with a diffuse s). Each electronic state is the lowest found in ωB97X-D3(BJ), and the other methods start from it. Open shells are unrestricted, and so is a singlet where that was found to lower it. The main method is ωB97M-V, whose VV10 term is added after convergence, and B2GP-PLYP is a double hybrid. Each species has the spin that is lowest in ωB97M-V, unless all three other functionals put another lower. PBE0, and r²SCAN more so, tend to spread a hole or an extra electron too widely, which makes such ions too stable. An anion counts only if it holds its electron, in ωB97M-V and at its own structure, since the energy of one that doesn't depends on the basis.", "CCSD(T)": "On BHandHLYP's determinant of the same state, in x2c-QZVPPall with diffuse s to f functions (on H, x2c-TZVPPall with diffuse s and p). The empty orbitals are cut to the natural ones with fillings over about 10⁻⁴, and MP2 adds the rest. The valence is correlated, with the outer core of groups 1 to 12 and the filled d shell of groups 13 and 14. It isn't extrapolated to a complete basis.", "shared_terms": "Every method's value includes the same spin–orbit shift, from two-component X2C with Boettger's screening, in a split-valence basis, with 30% exact and 70% non-collinear Slater exchange, whose spin part is scaled where a transition metal's spin would otherwise change. In tests that scaling itself lowered a state by up to 0.14 eV (2% of an ionisation energy), and which states had it isn't recorded. The shift can also miss much of a degenerate level's lowering, which matters most in small radicals of heavy metals. Adiabatic values and thresholds are for 0 K, with the same unscaled zero-point energies. Vertical ones have none. An affinity is positive where the anion lies below the neutral.", "neutrals_whose_search_was_refined_in_PBE0-D3(BJ)_in_dft": ["SiMe3(vinyl)", "CH3", "SiMe3", "C2H3"]}, "checks_against_measurements": ["On 58 measured vertical ionisation energies of main-group molecules (all closed-shell, and mostly halides, hydrides and organics), ωB97M-V is off by a mean of 0.14 eV (1.3%), which passes the limit of 3% that was set beforehand, as do its trends. It had no case like this one, so this counts as unchecked.", "On 34 measured adiabatic ionisation energies of main-group molecules (mostly small hydrides, halides and alkyls, and none of Ga, In, Sn or Zn), ωB97M-V is off by a mean of 0.16 eV (1.6%), which passes the limit of 3% that was set beforehand, as do its trends. It had no case like this one, so this counts as unchecked.", "On 16 measured thresholds of dissociative ionisation (of halomethanes, three hydrides and three carbonyls), ωB97M-V is off by a mean of 0.25 eV (2.1%), which passes the limit of 3% that was set beforehand, as do its trends. It had no case like this one, so this counts as unchecked.", "Vertical affinities and the other thresholds have no check of their own."], "check_of_the_search": "120 of these molecules, of up to 25 atoms, were drawn at random and calculated again from other starts, with twice the search. Of 63 main-group ones, 59 kept their ionisation energies and adiabatic affinity within 0.05 eV (about 0.5% of an ionisation energy), and in 1 a value changed by over 0.2 eV or only one search found the ion. Of 57 with a transition metal, 54 kept their ionisation energies and adiabatic affinity within 0.05 eV (about 0.5% of an ionisation energy), and in none a value changed by over 0.2 eV or only one search found the ion.", "check_in_a_second_code": "Psi4 1.11 repeated ωB97M-V's single points for 56 small molecules drawn at random, from its own first guess and with no search for the electronic state. Of 99 adiabatic ionisation energies and affinities, 88 agree within 0.02 eV (about 0.2% of an ionisation energy, or 1% of an affinity), and 9 differ by over 0.1 eV. In 8 of those Psi4's total energies are the higher, as they would be if it stopped in a higher state. The median difference is 0.3 meV. ", "ionisation": {"vertical_ionisation_energy": {"eV": {"ωB97M-V": 9.71, "PBE0-D3(BJ)": 9.43, "r²SCAN-D4": 9.26, "B2GP-PLYP-D3(BJ)": 9.78, "CCSD(T)": 9.94}, "agreement": "They agree on its sign, and span 0.68 eV (7% of ωB97M-V's).", "of_which_eV": {"spin–orbit": 0.0}}, "adiabatic_ionisation_energy": {"eV": {"ωB97M-V": 9.09, "PBE0-D3(BJ)": 8.9, "r²SCAN-D4": 8.77, "B2GP-PLYP-D3(BJ)": 9.15, "CCSD(T)": 9.31}, "agreement": "They agree on its sign, and span 0.54 eV (6% of ωB97M-V's).", "of_which_eV": {"zero-point": -0.08, "spin–orbit": 0.0}}, "the_ion's_relaxation_from_the_neutral's_structure_in_ωB97M-V_eV": -0.54, "the_orbital_that_is_emptied_in_ωB97M-V": {"percent_on": {"C 2p": 93}, "rms_radius_Å": 1.9, "without_that_electron_it_is_a": "doublet"}}, "attachment": {"notes": ["At the neutral's structure, SiMe3(vinyl)⁻ isn't bound in these calculations, so no vertical affinity is given.", "No form of SiMe3(vinyl)⁻ was found that holds its electron and lies less than 1 eV above SiMe3(vinyl), in ωB97X-D3(BJ) and without zero-point energy."]}, "breaking": {"a_threshold_is": "The least energy that an electron has to bring, for two parts at rest in their lowest forms. An ion can appear later than that, since no barrier or rate of breaking is calculated, and attachment happens only at the molecule's resonances, which aren't calculated either. A negative threshold means that the step gives out energy. To break a bond into neutrals or an ion pair, an electron usually has to excite the molecule first, which can take several eV more than the energy given. Only the breaks that are listed were calculated, and another, such as one within a ligand or the loss of H2 or HX, may need less.", "breaks": [{"parts": [{"species": "SiMe2(vinyl)", "name": "dimethyl(vinyl)silicon", "spins": {"SiMe2(vinyl)": "doublet", "SiMe2(vinyl)⁺": "singlet", "SiMe2(vinyl)⁻": "singlet"}, "in_ωB97M-V_eV": {"adiabatic ionisation energy": 5.99, "adiabatic electron affinity": 1.06}}, {"species": "CH3", "name": "methyl radical", "spins": {"CH3": "doublet", "CH3⁺": "singlet", "CH3⁻": "singlet"}, "in_ωB97M-V_eV": {"adiabatic ionisation energy": 9.74, "adiabatic electron affinity": 0.05}}], "thresholds": [{"bond dissociation energy at 0 K": "SiMe3(vinyl) → SiMe2(vinyl) + CH3", "eV": {"ωB97M-V": 3.94, "PBE0-D3(BJ)": 3.69, "r²SCAN-D4": 3.5, "B2GP-PLYP-D3(BJ)": 3.79, "CCSD(T)": 3.87}, "agreement": "They agree on its sign, and span 0.44 eV (11% of ωB97M-V's).", "of_which_eV": {"zero-point": -0.22, "spin–orbit": 0.0}}, {"dissociative ionisation": "e⁻ + SiMe3(vinyl) → SiMe2(vinyl)⁺ + CH3 + 2 e⁻", "eV": {"ωB97M-V": 9.94, "PBE0-D3(BJ)": 9.88, "r²SCAN-D4": 9.77, "B2GP-PLYP-D3(BJ)": 9.85, "CCSD(T)": 10.05}, "agreement": "They agree on its sign, and span 0.28 eV (3% of ωB97M-V's).", "of_which_eV": {"zero-point": -0.21, "spin–orbit": 0.0}, "dissociation_energy_of_SiMe3(vinyl)⁺_into_these_in_ωB97M-V_eV": 0.85}, {"dissociative ionisation": "e⁻ + SiMe3(vinyl) → SiMe2(vinyl) + CH3⁺ + 2 e⁻", "eV": {"ωB97M-V": 13.68, "PBE0-D3(BJ)": 13.68, "r²SCAN-D4": 13.65, "B2GP-PLYP-D3(BJ)": 13.56, "CCSD(T)": 13.67}, "agreement": "They agree on its sign, and span 0.12 eV (1% of ωB97M-V's).", "of_which_eV": {"zero-point": -0.17, "spin–orbit": 0.0}, "dissociation_energy_of_SiMe3(vinyl)⁺_into_these_in_ωB97M-V_eV": 4.59}, {"dissociative attachment": "e⁻ + SiMe3(vinyl) → SiMe2(vinyl)⁻ + CH3", "eV": {"ωB97M-V": 2.89, "PBE0-D3(BJ)": 2.82, "r²SCAN-D4": 2.65, "B2GP-PLYP-D3(BJ)": 2.85, "CCSD(T)": 2.81}, "agreement": "They agree on its sign, and span 0.24 eV (8% of ωB97M-V's).", "of_which_eV": {"zero-point": -0.27, "spin–orbit": 0.0}}, {"dissociative attachment": "e⁻ + SiMe3(vinyl) → SiMe2(vinyl) + CH3⁻", "eV": {"ωB97M-V": 3.89, "PBE0-D3(BJ)": 3.76, "r²SCAN-D4": 3.63, "B2GP-PLYP-D3(BJ)": 3.83, "CCSD(T)": 3.81}, "agreement": "They agree on its sign, and span 0.26 eV (7% of ωB97M-V's).", "of_which_eV": {"zero-point": -0.25, "spin–orbit": 0.0}}, {"ion pair": "e⁻ + SiMe3(vinyl) → SiMe2(vinyl)⁺ + CH3⁻ + e⁻", "eV": {"ωB97M-V": 9.88, "PBE0-D3(BJ)": 9.95, "r²SCAN-D4": 9.9, "B2GP-PLYP-D3(BJ)": 9.9, "CCSD(T)": 10.0}, "agreement": "They agree on its sign, and span 0.12 eV (1% of ωB97M-V's).", "of_which_eV": {"zero-point": -0.24, "spin–orbit": 0.0}}]}, {"parts": [{"species": "SiMe3", "name": "trimethylsilyl radical", "spins": {"SiMe3": "doublet", "SiMe3⁺": "singlet", "SiMe3⁻": "singlet"}, "in_ωB97M-V_eV": {"adiabatic ionisation energy": 6.05, "adiabatic electron affinity": 0.92}}, {"species": "C2H3", "name": "vinyl radical", "spins": {"C2H3": "doublet", "C2H3⁺": "singlet", "C2H3⁻": "singlet"}, "in_ωB97M-V_eV": {"adiabatic ionisation energy": 8.45, "adiabatic electron affinity": 0.7}}], "thresholds": [{"bond dissociation energy at 0 K": "SiMe3(vinyl) → SiMe3 + C2H3", "eV": {"ωB97M-V": 4.36, "PBE0-D3(BJ)": 4.12, "r²SCAN-D4": 3.95, "B2GP-PLYP-D3(BJ)": 4.26, "CCSD(T)": 4.3}, "agreement": "They agree on its sign, and span 0.41 eV (9% of ωB97M-V's).", "of_which_eV": {"zero-point": -0.19, "spin–orbit": 0.0}}, {"dissociative ionisation": "e⁻ + SiMe3(vinyl) → SiMe3⁺ + C2H3 + 2 e⁻", "eV": {"ωB97M-V": 10.41, "PBE0-D3(BJ)": 10.35, "r²SCAN-D4": 10.25, "B2GP-PLYP-D3(BJ)": 10.42, "CCSD(T)": 10.56}, "agreement": "They agree on its sign, and span 0.31 eV (3% of ωB97M-V's).", "of_which_eV": {"zero-point": -0.21, "spin–orbit": 0.0}, "dissociation_energy_of_SiMe3(vinyl)⁺_into_these_in_ωB97M-V_eV": 1.32}, {"dissociative ionisation": "e⁻ + SiMe3(vinyl) → SiMe3 + C2H3⁺ + 2 e⁻", "eV": {"ωB97M-V": 12.82, "PBE0-D3(BJ)": 12.82, "r²SCAN-D4": 12.71, "B2GP-PLYP-D3(BJ)": 12.83, "CCSD(T)": 12.92}, "agreement": "They agree on its sign, and span 0.21 eV (2% of ωB97M-V's).", "of_which_eV": {"zero-point": -0.24, "spin–orbit": 0.0}, "dissociation_energy_of_SiMe3(vinyl)⁺_into_these_in_ωB97M-V_eV": 3.73}, {"dissociative attachment": "e⁻ + SiMe3(vinyl) → SiMe3⁻ + C2H3", "eV": {"ωB97M-V": 3.44, "PBE0-D3(BJ)": 3.4, "r²SCAN-D4": 3.27, "B2GP-PLYP-D3(BJ)": 3.49, "CCSD(T)": 3.39}, "agreement": "They agree on its sign, and span 0.22 eV (6% of ωB97M-V's).", "of_which_eV": {"zero-point": -0.25, "spin–orbit": 0.0}}, {"dissociative attachment": "e⁻ + SiMe3(vinyl) → SiMe3 + C2H3⁻", "eV": {"ωB97M-V": 3.66, "PBE0-D3(BJ)": 3.59, "r²SCAN-D4": 3.49, "B2GP-PLYP-D3(BJ)": 3.66, "CCSD(T)": 3.63}, "agreement": "They agree on its sign, and span 0.17 eV (5% of ωB97M-V's).", "of_which_eV": {"zero-point": -0.21, "spin–orbit": 0.0}}, {"ion pair": "e⁻ + SiMe3(vinyl) → SiMe3⁺ + C2H3⁻ + e⁻", "eV": {"ωB97M-V": 9.71, "PBE0-D3(BJ)": 9.83, "r²SCAN-D4": 9.78, "B2GP-PLYP-D3(BJ)": 9.82, "CCSD(T)": 9.89}, "agreement": "They agree on its sign, and span 0.18 eV (2% of ωB97M-V's).", "of_which_eV": {"zero-point": -0.23, "spin–orbit": 0.0}}]}], "notes": ["In ωB97M-V the lowest dissociative ionisation here is e⁻ + SiMe3(vinyl) → SiMe2(vinyl)⁺ + CH3 + 2 e⁻, at 9.94 eV. It's the lowest in the other methods too.", "In ωB97M-V the lowest dissociative attachment here is e⁻ + SiMe3(vinyl) → SiMe2(vinyl)⁻ + CH3, at 2.89 eV. It's the lowest in the other methods too."]}, "structures": [{"species": "SiMe3(vinyl)", "spin": "singlet", "in_ωB97X-D3(BJ)": {"parts": [{"part": "Si", "count": 1, "Hirshfeld_charge_e": 0.39}, {"part": "Me", "count": 3, "distances_Å": {"Si–C": 1.874}, "Hirshfeld_charge_e": -0.09}, {"part": "vinyl", "count": 1, "distances_Å": {"Si–C": 1.869}, "Hirshfeld_charge_e": -0.11}], "angles_degrees": {"C–Si–C": [109, 110]}, "zero_point_energy_eV": 4.198, "atoms_Å": "Si 0.000 0.000 0.000; C 1.720 -0.350 -0.658; H 2.337 -0.860 0.099; H 2.234 0.584 -0.936; H 1.679 -0.995 -1.550; C 0.130 1.113 1.502; H 0.715 0.632 2.302; H -0.867 1.347 1.909; H 0.626 2.064 1.248; C -1.033 0.829 -1.322; H -2.049 1.052 -0.959; H -1.122 0.198 -2.221; H -0.570 1.782 -1.627; C -1.939 -2.085 -0.011; C -0.798 -1.613 0.505; H -2.491 -1.538 -0.785; H -2.382 -3.037 0.310; H -0.303 -2.219 1.278"}}, {"species": "SiMe3(vinyl)⁺", "spin": "doublet", "⟨S²⟩_in_ωB97M-V": 0.76, "starts_relaxed": {"by the learned potential": 28, "by DFT": 2}, "in_ωB97X-D3(BJ)": {"parts": [{"part": "Si", "count": 1, "Hirshfeld_charge_e": 0.46, "Hirshfeld_spin": 0.08}, {"part": "Me", "count": 2, "distances_Å": {"Si–C": 1.842}, "Hirshfeld_charge_e": 0.02, "Hirshfeld_spin": 0.0}, {"part": "Me", "count": 1, "distances_Å": {"Si–C": 1.903}, "Hirshfeld_charge_e": 0.08, "Hirshfeld_spin": 0.2}, {"part": "vinyl", "count": 1, "distances_Å": {"Si–C": 1.924}, "Hirshfeld_charge_e": 0.44, "Hirshfeld_spin": 0.72}], "angles_degrees": {"C–Si–C": [89, 110, 112, 113, 114, 116]}, "zero_point_energy_eV": 4.12, "atoms_Å": "Si 0.000 0.000 0.000; C 1.756 -0.324 -0.452; H 2.309 -0.817 0.361; H 2.259 0.631 -0.676; H 1.825 -0.950 -1.356; C -0.208 0.820 1.705; H 0.360 0.320 2.501; H -1.254 0.964 2.004; H 0.247 1.812 1.506; C -1.040 0.789 -1.303; H -2.076 0.965 -0.976; H -1.056 0.182 -2.222; H -0.605 1.768 -1.565; C -2.127 -1.855 0.598; C -0.797 -1.606 0.697; H -2.870 -1.058 0.463; H -2.503 -2.890 0.584; H -0.097 -2.300 1.187"}}], "run_times": ["ωB97X-D3(BJ) relaxations of a neutral species, with its vibrations, and its single points in four functionals and with spin–orbit coupling, and its ions at that structure, its Hartree–Fock orbitals and its dipole in small fields, in PySCF (18 atoms): 507 s on 8 vCPUs (AMD EPYC).", "CCSD(T) in a quadruple-zeta basis, in PySCF, 3 runs (18 atoms): 254 to 1,486 s each on 16 vCPUs (AMD EPYC, Intel Xeon).", "search over the ions' shapes, conformers and spins, with the learned potential OrbMol-v2, 5 runs (4 to 18 atoms): 24 to 129 s each on 4 vCPUs (AMD EPYC).", "ωB97X-D3(BJ) relaxations of a cation, with its vibrations, and its single points in four functionals and with spin–orbit coupling, in PySCF (18 atoms): 427 s on 8 vCPUs (Intel Xeon).", "ωB97X-D3(BJ) relaxations of an anion, in PySCF (18 atoms): 244 s on 8 vCPUs (AMD EPYC).", "search over shapes, conformers and spins, with the learned potential OrbMol-v2 (14 atoms): 36 s on 4 vCPUs (AMD EPYC).", "ωB97X-D3(BJ) relaxations of a neutral species, with its vibrations, and its single points in four functionals and with spin–orbit coupling, and its ions at that structure, its Hartree–Fock orbitals and its dipole in small fields, in PySCF, 4 runs (4 to 14 atoms): 35 to 1,041 s each on 4 vCPUs (AMD EPYC).", "CCSD(T) in a quadruple-zeta basis, in PySCF, 9 runs (13 to 14 atoms): 74 to 970 s each on 8 vCPUs (AMD EPYC).", "ωB97X-D3(BJ) relaxations of a cation, with its vibrations, and its single points in four functionals and with spin–orbit coupling, in PySCF, 4 runs (4 to 14 atoms): 17 to 248 s each on 4 vCPUs (AMD EPYC).", "ωB97X-D3(BJ) relaxations of an anion, with its vibrations, and its single points in four functionals and with spin–orbit coupling, in PySCF, 4 runs (4 to 14 atoms): 29 to 415 s each on 4 vCPUs (AMD EPYC).", "CCSD(T) in a quadruple-zeta basis, in PySCF, 6 runs (4 to 5 atoms): 9 to 20 s each on 4 vCPUs (AMD EPYC)."]}